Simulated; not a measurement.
{"formula": "Pd7Cu4Sn", "space_group": "P-3m1", "property": "orbital make-up of the electronic states", "method": {"name": "r²SCAN, with Löwdin's projections of the states", "program": "our DFT code", "known_error": "In our tests on 61 crystals, our DFT code and VASP agreed within 0.05 eV on a centre and 1 point on a share nine times in ten, but another choice of orbitals often changes a share by 10 to 60% of itself, and typically moves a centre by 0.1 eV, or by 0.3 for an early metal's d and 0.7 for a metal's p."}, "notes": ["Our DFT code projects the states on free atoms' orbitals, made orthogonal by Löwdin's method, and our own script averages over energy, so counts and shares are approximate.", "A shell's centre is the mean energy of the middle 80% of its filled states, over all its element's atoms, and its marks are the means around their 10% and 90% points. Its count includes its share of the bonds, so a formally empty shell has one too.", "Energies are from the Fermi level, and states are counted down to −12 eV, or −17 for Sn 5s and Sn 5p. A shell may have gaps between its marks, so its centre is a mean and needn't be a level. Weight in a distant band can pull a mark far out, and the centre too.", "Densities of states are of both spins, and are converged to about 5%, except beside narrow peaks and in dips. Those at the Fermi level are averaged over about 0.1 eV, so beside a steep edge they take in its tail.", "The rest of the states lies in shells that aren't named, such as most elements' outer s, or in no orbital, as between the atoms. Most metals' empty p shells aren't projected on, so their neighbours' counts and shares take in part of that weight.", "These states are calculated without spin–orbit coupling, which would split Sn 5p."], "values": {"filled_shells": {"Pd 4d": {"electrons_per_atom": 9.4, "centre_eV": -2.73, "lower_mark_eV": -4.7, "upper_mark_eV": -0.7}, "Cu 3d": {"electrons_per_atom": 9.8, "centre_eV": -2.24, "lower_mark_eV": -3.8, "upper_mark_eV": -1.1}, "Sn 5s": {"electrons_per_atom": 1.3, "centre_eV": -8.48, "lower_mark_eV": -9.9, "upper_mark_eV": -2.4}, "Sn 5p": {"electrons_per_atom": 2.6, "centre_eV": -4.4, "lower_mark_eV": -6.2, "upper_mark_eV": -1.0}}, "states_at_the_fermi_level_per_eV_per_atom": 0.37, "mean_states_per_eV_per_atom_in_ranges_from_the_fermi_level": {"−1.5 to 0 eV": 1.55, "−0.3 to 0 eV": 0.42, "0 to 0.3 eV": 0.37, "0 to 1.5 eV": 0.31}, "shares_at_the_fermi_level_percent": {"Pd 4d": 50, "Cu 3d": 13, "Sn 5p": 9, "Sn 5s": 2, "the rest": 26}, "states_at_the_fermi_level_per_eV_per_atom_of_its_element": {"Pd 4d": 0.32, "Cu 3d": 0.14, "Sn 5s": 0.085, "Sn 5p": 0.41}}, "structure": {"cell": {"a": 4.315, "c": 10.639}, "sites": [["Pd", "1a", 0, 0, 0], ["Pd", "2c", 0, 0, 0.2547], ["Pd", "2d", "1/3", "2/3", 0.1486], ["Pd", "2d", "1/3", "2/3", 0.4117], ["Cu", "2d", "1/3", "2/3", 0.6799], ["Cu", "2d", "1/3", "2/3", 0.9101], ["Sn", "1b", 0, 0, 0.5]], "relaxed_in": "r²SCAN", "starting_structure": "a calculated one from the Alexandria database"}, "ground_state": {"method": "r²SCAN", "program": "our DFT code", "energy_above_hull_meV_per_atom": 66, "magnetic_order": "none"}, "notes_on_the_results": {"notes": ["Within 1.5 eV of the Fermi level the density of states, per eV and atom and averaged over about 0.1 eV, is highest (3.37) at the lower end of that range. Within 1.5 eV of the Fermi level it is lowest (0.24) at +1.15 eV."]}, "run_times": {"this_property": ["Our DFT code, r²SCAN single point with density of states (12 atoms, 400 k-points, 2,268-point k-mesh for the density of states): 43 s on 16 vCPUs (Intel Xeon)."]}}